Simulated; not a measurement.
{"formula": "NiCu7", "space_group": "Fm-3m", "property": "shifts of the vibrations at Γ with pressure", "method": {"name": "harmonic modes at Γ, from force constants by perturbation theory in r²SCAN, in cells with 2% less and more volume, with the shape and atoms relaxed", "program": "The DFT code, with our own scripts for the modes and their slopes", "known_error": "In our only test on a metal, Sb, the slope was nearly twice the measured one, while in 14 insulators without moments, half of 62 measured slopes, all under 10 cm⁻¹ per GPa, were met within 0.4."}, "notes": ["A Grüneisen parameter is −d ln ν/d ln V, and a slope is that times the frequency over the bulk modulus, both at zero pressure and 0 K.", "In our tests, two codes' Grüneisen parameters differed by up to 0.15 for lines above 170 cm⁻¹, and mostly by up to 0.4 for those from 90 to 150, and none under 90 was compared. For a line near 90 cm⁻¹ that pressure softens fast, they were −5.9 and −4.4.", "In our tests on 20 non-magnetic metals in r²SCAN, 1.5 times the k-points along each axis changed the highest line's Grüneisen parameter by 3% or less in 18, and by 10 and 14% in the other two.", "The k-points can move a metal's low modes far: in our tests a denser mesh raised one by half in one metal, and made a large imaginary one real in another."], "caution": "Some of these results are doubtful; see the notes after them.", "values": {"highest_mode_slope_cm-1_per_GPa": 3.7, "highest_mode_gruneisen_parameter": 2.36, "least_gruneisen_parameter_of_modes_from_50_cm-1": 1.5, "modes": [{"frequency_cm-1": 121, "symmetry": "T2u", "allowed_in": "neither Raman nor infrared", "gruneisen_parameter": 1.8, "slope_cm-1_per_GPa": 1.2, "kinetic_energy_and_motion": "Cu 100%"}, {"frequency_cm-1": 124, "symmetry": "Eu", "allowed_in": "neither Raman nor infrared", "gruneisen_parameter": 1.5, "slope_cm-1_per_GPa": 1.1, "kinetic_energy_and_motion": "Cu 100%"}, {"frequency_cm-1": 129, "symmetry": "T1u", "allowed_in": "infrared", "gruneisen_parameter": 1.6, "slope_cm-1_per_GPa": 1.2, "kinetic_energy_and_motion": "Cu 73%, Ni 27%"}, {"frequency_cm-1": 179, "symmetry": "T2u", "allowed_in": "neither Raman nor infrared", "gruneisen_parameter": 2.0, "slope_cm-1_per_GPa": 2.1, "kinetic_energy_and_motion": "Cu 100%"}, {"frequency_cm-1": 190, "symmetry": "T1u", "allowed_in": "infrared", "gruneisen_parameter": 1.87, "slope_cm-1_per_GPa": 2.1, "kinetic_energy_and_motion": "Cu 72%, Ni 28%"}, {"frequency_cm-1": 262, "symmetry": "T1u", "allowed_in": "infrared", "gruneisen_parameter": 2.32, "slope_cm-1_per_GPa": 3.6, "kinetic_energy_and_motion": "Cu 83%, Ni 17%"}, {"frequency_cm-1": 268, "symmetry": "A2u", "allowed_in": "neither Raman nor infrared", "gruneisen_parameter": 2.29, "slope_cm-1_per_GPa": 3.6, "kinetic_energy_and_motion": "Cu 100%"}, {"frequency_cm-1": 268, "symmetry": "T1u", "allowed_in": "infrared", "gruneisen_parameter": 2.36, "slope_cm-1_per_GPa": 3.7, "kinetic_energy_and_motion": "Cu 83%, Ni 17%"}], "bulk_modulus_GPa": 171}, "structure": {"cell": {"a": 7.119}, "sites": [["Ni", "4a", 0, 0, 0], ["Cu", "4b", 0.5, 0.5, 0.5], ["Cu", "24d", 0, 0.25, 0.25]], "relaxed_in": "r²SCAN", "starting_structure": "a calculated one from the Alexandria database"}, "ground_state": {"method": "r²SCAN", "program": "dft", "energy_above_hull_meV_per_atom": 6, "magnetic_order": "none"}, "notes_on_the_results": {"notes": ["If it's really a metal, free electrons largely hide the infrared lines.", "A separate calculation of its harmonic spectrum, by frozen waves, found no imaginary mode at its own wavevectors."]}, "run_times": {"this_property": ["r²SCAN relaxation in a fixed cell, 3 runs (8 atoms, 1,024 k-points, 1 step): 10 to 11 s each on 4 vCPUs (AMD EPYC), summing to 31 s.", "r²SCAN DFPT Γ-point phonons with their ground state, 3 runs (8 atoms, 1,024 k-points): 9.0 to 9.9 min each on 16 vCPUs (AMD EPYC), summing to 28 min.", "Together these used 7.5 vCPU-hours."]}}